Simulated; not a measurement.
{"formula": "Li2Sc2ZrSe6", "space_group": "C2/m", "property": "Bader charges", "method": {"name": "r²SCAN, with Bader's analysis of the density", "program": "our DFT code", "known_error": "In our tests on over 100 crystals, our DFT code's and VASP's mean charges of an element differed by 0.01 e in the median, and by about 0.3 e at most, in perchlorates, where our DFT code's match a calculation with all the electrons."}, "notes": ["A Bader charge is not an oxidation state: in a salt it's usually smaller, and in an alloy it also counts how the atoms share the space.", "Our own script averages the atoms' charges, and gives any maximum of the density on a bond between two like atoms of a non-metal or metalloid to those atoms.", "The remaining notes are on the crystal's structure and ground state.", "The gap in r²SCAN is typically 20 to 30% too narrow, by our tests."], "values": {"mean_charges_e": {"Li": 0.91, "Sc": 1.8, "Zr": 2.08, "Se": -1.25}, "mean_basin_volumes_Å3": {"Li": 4.0, "Sc": 10.7, "Zr": 13.3, "Se": 34.2}}, "structure": {"cell": {"a": 6.675, "b": 11.521, "c": 6.819, "beta": 108.9}, "sites": [["Li", "4g", 0, 0.1657, 0], ["Sc", "4h", 0, 0.3334, 0.5], ["Zr", "2c", 0, 0, 0.5], ["Se", "4i", 0.2513, 0, 0.2605], ["Se", "8j", 0.2443, 0.1664, 0.7395]], "relaxed_in": "r²SCAN", "starting_structure": "a calculated one from the Alexandria database"}, "ground_state": {"method": "r²SCAN", "program": "our DFT code", "energy_above_hull_meV_per_atom": 8, "magnetic_order": "none"}, "run_times": {"this_property": ["Our DFT code, r²SCAN single point with Bader charges (11 atoms, 180 k-points): 37 s on 4 vCPUs (Intel Xeon)."]}}